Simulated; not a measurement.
{"formula": "NiC4O4·6H2O", "space_group": "P2_1/c", "property": "electric field gradients and quadrupole couplings", "method": {"name": "r²SCAN+U+rVV10 (U = 2.4 eV on Ni)", "program": "our DFT code", "known_error": "In our tests on 74 crystals, none a known magnet or with a U, 83 quadrupole couplings lay typically 10% from the measured ones, but small ones can be far off, and in four salts with nearly degenerate d orbitals Fe's Mössbauer splittings were mostly 1.6 to 3 times too large."}, "notes": ["The gradients are for atoms at rest. Vzz is the tensor's principal value of largest size. A coupling is the size of eQVzz/h, for the isotope's tabulated quadrupole moment Q (Stone, IAEA, INDC(NDS)-0833, 2021). A site's number counts its element's sites in the structure's order.", "The gradient at Ni is less sure than the known error says. In our repeats of gradients over 0.3 × 10²¹ V/m² that passed our other checks, our DFT code's and VASP's sizes differed by over a quarter at 17 of 48 sites of Ni and 12 of 44 of Ir, against 4% of all others.", "The gradients are those of the magnetic state, whose order, uneven filling of the orbitals or slight distortion can give a site a gradient or an asymmetry that the structure's symmetry forbids. Where it makes a site's atoms differ, the largest is given. An NQR line leaves out the hyperfine field of that order, which would split it.", "Our tests had no ²H. Where water or a CH₃, NH₃ or NH₄ group turns, a measured coupling is an average, and can be far smaller.", "The remaining notes are on the crystal's structure and ground state.", "In our tests on oxides of divalent Mn or Ni, the gap in r²SCAN with a U was mostly too narrow, by up to 1.8 eV.", "r²SCAN+U+rVV10 can choose the wrong magnetic order, or give one to a crystal that really has none."], "caution": "Some of these results are doubtful; see the notes after them.", "structure": {"cell": {"a": 8.884, "b": 10.261, "c": 4.968, "beta": 95.8}, "sites": [["Ni", "2a", 0, 0, 0], ["H", "4e", 0.0047, 0.2437, 0.8185], ["H", "4e", 0.141, 0.5674, 0.0816], ["H", "4e", 0.166, 0.1775, 0.8781], ["H", "4e", 0.2209, 0.6349, 0.3436], ["H", "4e", 0.3741, 0.7256, 0.6753], ["H", "4e", 0.4852, 0.6652, 0.481], ["C", "4e", 0.3127, 0.0565, 0.2494], ["C", "4e", 0.4429, 0.0166, 0.4322], ["O", "4e", 0.0615, 0.1632, 0.7976], ["O", "4e", 0.1204, 0.6118, 0.25], ["O", "4e", 0.1857, 0.0072, 0.2869], ["O", "4e", 0.3354, 0.1356, 0.0656], ["O", "4e", 0.3792, 0.6933, 0.4909]], "relaxed_in": "r²SCAN+U+rVV10 (U = 2.4 eV on Ni)", "starting_structure": "a calculated one from the Materials Cloud three-dimensional crystals database, as copied in the data set Massive Atomic Diversity"}, "values": {"sites": {"Ni": {"Vzz_1e21_V_per_m2": 1.61, "asymmetry": 0.78, "isotope": "61Ni", "quadrupole_coupling_size_MHz": 6.31, "highest_NQR_line_MHz": 3.46}, "H1": {"Vzz_1e21_V_per_m2": 3.49, "asymmetry": 0.1, "isotope": "2H", "quadrupole_coupling_size_MHz": 0.241, "highest_NQR_line_MHz": 0.187}, "H2": {"Vzz_1e21_V_per_m2": 3.19, "asymmetry": 0.11, "isotope": "2H", "quadrupole_coupling_size_MHz": 0.22, "highest_NQR_line_MHz": 0.171}, "H3": {"Vzz_1e21_V_per_m2": 3.29, "asymmetry": 0.11, "isotope": "2H", "quadrupole_coupling_size_MHz": 0.227, "highest_NQR_line_MHz": 0.177}, "H4": {"Vzz_1e21_V_per_m2": 2.85, "asymmetry": 0.13, "isotope": "2H", "quadrupole_coupling_size_MHz": 0.197, "highest_NQR_line_MHz": 0.154}, "H5": {"Vzz_1e21_V_per_m2": 3.43, "asymmetry": 0.12, "isotope": "2H", "quadrupole_coupling_size_MHz": 0.237, "highest_NQR_line_MHz": 0.185}, "H6": {"Vzz_1e21_V_per_m2": 3.0, "asymmetry": 0.15, "isotope": "2H", "quadrupole_coupling_size_MHz": 0.207, "highest_NQR_line_MHz": 0.163}, "C1": {"Vzz_1e21_V_per_m2": 2.97, "asymmetry": 0.14}, "C2": {"Vzz_1e21_V_per_m2": -2.26, "asymmetry": 0.54}, "O1": {"Vzz_1e21_V_per_m2": -12.5, "asymmetry": 0.8, "Vzz_axis": "at 81° to the line to its nearest atom, an H", "isotope": "17O", "quadrupole_coupling_size_MHz": 7.74, "highest_NQR_line_MHz": 2.12}, "O2": {"Vzz_1e21_V_per_m2": -11.0, "asymmetry": 0.8, "Vzz_axis": "at 84° to the line to its nearest atom, an H", "isotope": "17O", "quadrupole_coupling_size_MHz": 6.78, "highest_NQR_line_MHz": 1.85}, "O3": {"Vzz_1e21_V_per_m2": -10.7, "asymmetry": 0.98, "isotope": "17O", "quadrupole_coupling_size_MHz": 6.61, "highest_NQR_line_MHz": 1.76}, "O4": {"Vzz_1e21_V_per_m2": -12.0, "asymmetry": 0.6, "Vzz_axis": "at 90° to its shortest bond (to C)", "isotope": "17O", "quadrupole_coupling_size_MHz": 7.4, "highest_NQR_line_MHz": 2.09}, "O5": {"Vzz_1e21_V_per_m2": -12.9, "asymmetry": 0.75, "Vzz_axis": "at 90° to the line to its nearest atom, an H", "isotope": "17O", "quadrupole_coupling_size_MHz": 7.99, "highest_NQR_line_MHz": 2.21}}}, "ground_state": {"method": "r²SCAN+U+rVV10", "program": "our DFT code", "energy_above_hull_meV_per_atom": 120, "magnetic_order": "ferromagnetic", "kind_of_order_is_decided_in_this_method": false}, "notes_on_the_results": {"notes": ["By Löwdin's projections, O1's p orbital along the axis of Vzz holds 1.92 electrons, and the two across it 1.59 each on average; O4's p orbital along the axis of Vzz holds 1.78 electrons, and the two across it 1.51 each on average; O5's p orbital along the axis of Vzz holds 1.92 electrons, and the two across it 1.57 each on average. These counts move charge from anions to cations, so they compare only between sites with like neighbours, and to about 0.03 electron. In our tests such counts followed large changes of a gradient, but not always those of about 10%.", "Where the asymmetry is near 1, Vzz's sign and axis say little.", "The remaining notes are on the crystal's structure and ground state.", "The magnetic order is undecided, since the lowest states are too close to rank with confidence."]}, "run_times": {"this_property": ["Our DFT code, r²SCAN+U+rVV10 single point with electric field gradients (54 atoms, 96 k-points, spin-polarised): 65 s on 16 vCPUs (AMD EPYC).", "Our DFT code, r²SCAN+U+rVV10 single point (54 atoms, 96 k-points, spin-polarised): 64 s on 16 vCPUs (AMD EPYC).", "Together these used 34 vCPU-minutes."]}}